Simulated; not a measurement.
{"formula": "VNiB3", "space_group": "Cmcm", "property": "electric field gradients and quadrupole couplings", "method": {"name": "r²SCAN", "program": "our DFT code", "known_error": "In our tests on 74 crystals, none a known magnet or with a U, 83 quadrupole couplings lay typically 10% from the measured ones, but small ones can be far off, and in four salts with nearly degenerate d orbitals Fe's Mössbauer splittings were mostly 1.6 to 3 times too large."}, "notes": ["The gradients are for atoms at rest. Vzz is the tensor's principal value of largest size. A coupling is the size of eQVzz/h, for the isotope's tabulated quadrupole moment Q (Stone, IAEA, INDC(NDS)-0833, 2021). A site's number counts its element's sites in the structure's order.", "The gradient at Ni is less sure than the known error says. In our repeats of gradients over 0.3 × 10²¹ V/m² that passed our other checks, our DFT code's and VASP's sizes differed by over a quarter at 17 of 48 sites of Ni and 12 of 44 of Ir, against 4% of all others.", "The gradients are those of the magnetic state, whose order, uneven filling of the orbitals or slight distortion can give a site a gradient or an asymmetry that the structure's symmetry forbids. Where it makes a site's atoms differ, the largest is given. An NQR line leaves out the hyperfine field of that order, which would split it."], "caution": "Some of these results are doubtful; see the notes after them.", "structure": {"cell": {"a": 3.006, "b": 17.572, "c": 2.966}, "sites": [["V", "4c", 0, 0.0724, 0.25], ["Ni", "4c", 0, 0.7939, 0.25], ["B", "4c", 0, 0.3769, 0.25], ["B", "4c", 0, 0.4753, 0.25], ["B", "4c", 0, 0.6752, 0.25]], "relaxed_in": "r²SCAN", "starting_structure": "a calculated one from the Open Quantum Materials Database"}, "values": {"sites": {"V": {"Vzz_1e21_V_per_m2": 1.77, "asymmetry": 0.08, "isotope": "51V", "quadrupole_coupling_size_MHz": 2.22, "highest_NQR_line_MHz": 0.475}, "Ni": {"Vzz_1e21_V_per_m2": 3.74, "asymmetry": 0.69, "isotope": "61Ni", "quadrupole_coupling_size_MHz": 14.6, "highest_NQR_line_MHz": 7.88}, "B1": {"Vzz_1e21_V_per_m2": -0.29, "asymmetry": 0.9, "Vzz_axis": "along c", "isotope": "11B", "quadrupole_coupling_size_MHz": 0.281, "highest_NQR_line_MHz": 0.159}, "B2": {"Vzz_1e21_V_per_m2": 0.22, "asymmetry": 0.03, "Vzz_axis": "along a", "isotope": "11B", "quadrupole_coupling_size_MHz": 0.22, "highest_NQR_line_MHz": 0.11}, "B3": {"Vzz_1e21_V_per_m2": 0.43, "asymmetry": 0.85, "Vzz_axis": "along a", "isotope": "11B", "quadrupole_coupling_size_MHz": 0.419, "highest_NQR_line_MHz": 0.234}}}, "ground_state": {"method": "r²SCAN", "program": "our DFT code", "energy_above_hull_meV_per_atom": 0, "magnetic_order": "antiferromagnetic", "kind_of_order_is_decided_in_this_method": false}, "notes_on_the_results": {"notes": ["By Löwdin's projections, B1's p orbital along the axis of Vzz holds 0.90 electrons, and the two across it 0.92 each on average; B2's p orbital along the axis of Vzz holds 0.92 electrons, and the two across it 0.87 each on average; B3's p orbital along the axis of Vzz holds 0.92 electrons, and the two across it 0.92 each on average. These counts move charge from anions to cations, so they compare only between sites with like neighbours, and to about 0.03 electron. In our tests an imbalance of under 0.2 electron followed the gradient poorly.", "At V and Ni, a coarser mesh of k-points may change the gradient by up to a quarter, or by 0.04 × 10²¹ V/m² where it is small.", "Where the asymmetry is near 1, Vzz's sign and axis say little.", "The remaining notes are on the crystal's structure and ground state.", "The magnetic order is undecided, since the lowest states are too close to rank with confidence. DFT often gives a metal weak moments that the real one lacks, so this one's may not be real."]}, "run_times": {"this_property": ["Our DFT code, r²SCAN single point with electric field gradients, 2 runs (20 atoms, spin-polarised): 69 s (528 k-points) and 80 s (1,188 k-points) on 16 vCPUs (AMD EPYC).", "Our DFT code, r²SCAN single point (20 atoms, 576 k-points, spin-polarised): 79 s on 16 vCPUs (AMD EPYC).", "Together these used 61 vCPU-minutes."]}}